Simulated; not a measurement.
{"formula": "SeS", "space_group": "P2_12_12_1", "property": "refractive index and optical absorption", "method": {"name": "r²SCAN+rVV10 by independent particles, moved to HSE06's gap, without excitons, local fields, phonons or spin–orbit coupling", "program": "dft", "known_error": "In our tests on 54 crystals with direct gaps over 1.2 eV, it missed the refractive index measured below the gap by 3% on average, while Abbe numbers were about a quarter too high, and absorption near the edge was often only half the measured."}, "notes": ["Local fields would lower the index and the absorption most for light polarised perpendicular to its chains.", "The onsets share the error of HSE06's gap. In our tests on 150 semiconductors to which it gave 1 to 4 eV, HSE06 missed the measured gap by 0.3 eV on average, and was up to about 1 eV too narrow in ionic ones.", "The remaining notes are on the crystal's structure and ground state.", "The gap in r²SCAN+rVV10 is typically 20 to 30% too narrow, by our tests."], "caution": "The crystal's structure or ground state is in some doubt; see the notes after the results.", "structure": {"cell": {"a": 7.356, "b": 6.777, "c": 8.402}, "sites": [["Se", "4a", -0.0025, 0.1759, 0.0736], ["Se", "4a", 0.3114, 0.7745, 0.1034], ["S", "4a", 0.2485, 0.5708, 0.3108], ["S", "4a", 0.2463, 0.0648, 0.2009]], "relaxed_in": "r²SCAN+rVV10", "starting_structure": "a calculated one from the Alexandria database"}, "values": {"refractive_index_at_long_wavelengths": 2.6, "electronic_permittivity": 6.78, "refractive_index_at_589_nm": 2.91, "refractive_index_at_589_nm_by_polarisation": {"along a": 3.07, "along b": 2.94, "along c": 2.69}, "birefringence_at_long_wavelengths": 0.275, "birefringence_at_589_nm": 0.377, "abbe_number": null, "onset_of_direct_absorption_at_1_per_μm_eV": 2.31, "onset_above_band_gap_eV": 0.21, "onset_of_direct_absorption_at_10_per_μm_eV": 2.84, "direct_absorption_at_589_nm_per_μm": 0, "efficiency_of_an_ideal_solar_cell_0.5_μm_thick_by_direct_absorption_percent": 14.6}, "ground_state": {"method": "r²SCAN+rVV10", "program": "dft", "energy_above_hull_meV_per_atom": 56, "magnetic_order": "none"}, "notes_on_the_results": {"notes": ["Every transition is moved up by 0.71 eV, which makes the least direct gap 2.22 eV, as in HSE06. The band gap in HSE06 is 2.10 eV, and without phonons nothing is absorbed between the two.", "The transition across r²SCAN+rVV10's least direct gap, at Γ, is weak: its Kane energy 2|p|²/m is 0.02 eV, as a mean over polarisations (0.00 along a, 0.06 along b and 0.02 along c). That is summed over the 2 transitions within about 0.03 eV of the lowest. The first transition at that point whose mean Kane energy is 1 eV or more lies 1.12 eV higher.", "Some polarisation reaches 1 per μm at 2.27 eV, and at 2.42 eV all of them do, a spread of 0.15 eV. By axis, it is first reached at 2.38 eV along a, 2.27 eV along b and 2.42 eV along c.", "Up to 9 eV, the mean ε₂, smoothed, has a peak of 9.8 at 4.4 eV.", "The mean index rises by 0.3545 from 656 to 486 nm, for an Abbe number of 5.4, which doesn't count, since the crystal absorbs at or near those wavelengths.", "Sunlight (AM1.5G) offers 12.4 mA/cm² above the band gap of 2.10 eV, of which a film 500 nm thick on a mirror, with no reflection at its front, absorbs 8.8 by direct transitions. With only the radiative loss of a perfect absorber with that gap, a film's efficiency would be 14.6%.", "The remaining notes are on the crystal's structure and ground state.", "The crystal's relaxation moved far from the starting structure.", "Another structure of this formula, one built by analogy with a form of TeSe, in space group P1, lies 14 meV per atom below the crystal."]}, "run_times": {"this_property": ["HSE06 single point with band energies (16 atoms, 32 k-points, bands at 2 k-points): 47 s on 16 vCPUs (AMD EPYC).", "r²SCAN+rVV10 single point with independent-particle optics, 2 runs (16 atoms, 48 k-points): 46 s (1 k-point for the optics, 29 empty bands) and 10 min (76 empty bands) on 4 vCPUs (AMD EPYC).", "Together these used 56 vCPU-minutes."]}}